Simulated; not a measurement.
{"formula": "Ag2HgSnTe2S2", "space_group": "Fmm2", "property": "surface energy and work function", "of": {"face": "(0 1 0)", "termination": "half a plane of Ag2Te2, with HgSnS2 at 2.19 Å beneath it as cut"}, "method": {"name": "r²SCAN+rVV10 on a slab", "program": "dft"}, "notes": ["The cut leaves half of one plane on each side, and a face that ends in a whole plane can have very different values.", "The cut breaks 3.9 Ag–S (2.51 Å), 3.9 Ag–Te (2.79 Å) and 3.9 Hg–Te (2.79 Å) bonds per nm², for the two new faces together.", "The slab is bare and stoichiometric. A learned potential (PET-OMat) chose its cut and starting positions, from which r²SCAN+rVV10 relaxed it.", "The values leave out spin–orbit coupling.", "The remaining notes are on the crystal's structure and ground state.", "r²SCAN+rVV10 puts Cu's and Ag's filled d levels too high, so such a compound's gap is typically 0.6 to 1.1 eV too narrow, and can close."], "caution": "Some of these results are doubtful; see the notes after them.", "values": {"surface_energy_J_per_m2": null, "work_function_eV": null}, "structure": {"cell": {"a": 8.416, "b": 8.862, "c": 12.253}, "sites": [["Ag", "8b", 0.25, 0.25, 0], ["Hg", "4a", 0, 0, 0.2178], ["Sn", "4a", 0, 0, 0.7135], ["Te", "8c", 0, 0.2448, 0.8508], ["S", "8d", 0.2366, 0, 0.5963]], "relaxed_in": "r²SCAN+rVV10", "starting_structure": "a calculated one from the Open Quantum Materials Database", "slab": {"atoms": 24, "thickness_A": 13.3, "surface_cell": {"a": 7.43, "b": 7.43, "gamma": 111.0}}}, "ground_state": {"method": "r²SCAN+rVV10", "program": "dft", "energy_above_hull_meV_per_atom": 80, "magnetic_order": "none"}, "notes_on_the_results": {"notes": ["More than 3.5 Å below the face, neighbouring atoms move 0.6 Å against each other as the slab relaxes, so it may no longer be a piece of this crystal. So its figures are unreliable, and none is given as a value."], "on_the_method": {"known_error": "None applies, since it gives no value."}}, "run_times": {"this_property": ["The learned potential PET-OMat, first guess at the structure, which DFT may not use (8 atoms): 12 s on 4 vCPUs (AMD EPYC).", "The learned potential PET-OMat, screening and relaxations of candidate slabs, 3 runs (at most 112 atoms): from 40 s (1 face) to 4.7 min (13 faces) on 16 vCPUs, summing to 6.3 min.", "r²SCAN+rVV10 relaxation in a fixed cell, 5 runs (cell with vacuum): from 54 s (24 atoms, 25 k-points, 9 steps) to 6.2 min (48 atoms, 18 k-points, 9 steps) on 16 vCPUs, summing to 13 min.", "r²SCAN+rVV10 single point, 9 runs: from 18 s (8 atoms, 891 k-points) to 4.8 min (48 atoms, 40 k-points, cell with vacuum) on 16 vCPUs, summing to 14 min.", "r²SCAN+rVV10 single point with band energies (48 atoms, 40 k-points, bands at 17 k-points, cell with vacuum): 5.5 min on 16 vCPUs (Intel Xeon).", "Together these used 10 vCPU-hours.", "These runs were for 5 cuts of its faces together."]}}